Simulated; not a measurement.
{"formula": "K2Fe(CO3)2", "space_group": "C2/m", "property": "Bader charges", "method": {"name": "r²SCAN+U (U = 2.5 eV on Fe), with Bader's analysis of the density", "program": "our DFT code", "known_error": "In our tests on over 100 crystals, our DFT code's and VASP's mean charges of an element differed by 0.01 e in the median, and by about 0.3 e at most, in perchlorates, where our DFT code's match a calculation with all the electrons."}, "notes": ["A Bader charge is not an oxidation state: in a salt it's usually smaller, and in an alloy it also counts how the atoms share the space.", "Our own script averages the atoms' charges, and gives any maximum of the density on a bond between two like atoms of a non-metal or metalloid to those atoms.", "The remaining notes are on the crystal's structure and ground state.", "In our tests on oxides, the gap in r²SCAN with a U missed measured ones by 0.5 eV on average, and was about as often too wide as too narrow.", "r²SCAN+U can choose the wrong magnetic order, or give one to a crystal that really has none.", "With a U, an order of the d orbitals can distort a crystal far more than it really does."], "structure": {"cell": {"a": 9.026, "b": 5.229, "c": 6.498, "beta": 118.85}, "sites": [["K", "4i", 0.2112, 0, 0.6299], ["Fe", "2a", 0, 0, 0], ["C", "4i", 0.4024, 0, 0.2162], ["O", "4i", 0.2619, 0, 0.2244], ["O", "8j", 0.0259, 0.2863, 0.7803]], "relaxed_in": "r²SCAN+U (U = 2.5 eV on Fe)", "starting_structure": "a calculated one, made by putting other elements into a structure from the Materials Project or the Crystallography Open Database and relaxing it with the learned potential PET-OMat"}, "values": {"mean_charges_e": {"K": 0.87, "Fe": 1.58, "C": 2.35, "O": -1.33}, "mean_basin_volumes_Å3": {"K": 17.2, "Fe": 9.6, "C": 3.2, "O": 14.0}}, "ground_state": {"method": "r²SCAN+U", "program": "our DFT code", "energy_above_hull_meV_per_atom": 0, "magnetic_order": "antiferromagnetic"}, "notes_on_the_results": {"notes": ["The remaining notes are on the crystal's structure and ground state.", "The crystal's relaxation began in space group R-3m with 11 atoms in the primitive cell, and didn't keep that symmetry."]}, "run_times": {"this_property": ["Our DFT code, r²SCAN+U single point with Bader charges (22 atoms, 144 k-points, spin-polarised): 34 s on 16 vCPUs (Intel Xeon)."]}}